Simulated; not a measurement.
{"material": "amorphous Ti₃₃Bi₃₁Ta₂₄La₁₂ oxide", "nominal_atomic_percent": {"Bi": 10.67, "La": 4.13, "O": 65.58, "Ta": 8.26, "Ti": 11.36}, "how_its_cells_were_made": "The learned potential PET-MAD-S 1.6 cooled 6 melts of about 98 atoms (starting temperature 4100 to 4400 K) at 89 to 98 K/ps, with its pressure corrected to DFT's, to 45% of their starting temperature, and then to 300 K in a few ps. VASP, in r²SCAN+rVV10 without spin, then relaxed each glass's atoms and volume at 0 K. Springs kept the hot anions from pairing. So fast a quench leaves more disorder than a real glass has, and the composition may really crystallise or unmix.", "cells": 6, "density": {"method": "The volume that VASP's r²SCAN+rVV10 gave after the learned potential's quench.", "known_error": "It was 4% from the measured density (root mean square) in 45 oxide glasses and dense films.", "g_per_cm3": 7.06}, "thermal_conductivity": {"method": "Calculated by the harmonic theory of Allen and Feldman, in r²SCAN+rVV10 without spin, by our plane-wave PAW DFT code. That relaxed each cell's atoms again at its volume, to 0.003 eV/Å, and found its force constants by perturbation theory, at 500 eV and Γ. They were interpolated to 4×4×4 wavevectors, with the long-ranged forces of the Born charges. A mode's diffusivity sums its couplings to the others by the heat flux, and we gave that sum's delta function a Gaussian's standard deviation of 0.99 to 1.1 meV, which is four spacings of the lower half of the modes. The modes have Bose–Einstein statistics, and the structure is frozen at every temperature. Anharmonicity, the long free paths of sound waves, any electrons' heat and a film's interfaces are left out.", "known_error": "It usually reads low, and it failed its check on films. For about 55 bulk oxide glasses at room temperature, it gave a median 0.8 of the measured value, and 0.65 to 1.1 for eight in ten. About a quarter of those were measured as diffusivities, which we multiplied by our own heat capacities. For 19 oxide and nitride films the median was 0.8 too, but that range was 0.5 to 1.6, and it predicted the changes between one laboratory's films no better than assuming none. In–Zn and In–Ga–Zn oxides read 0.45 to 0.75, and no oxide of Hf or Zr could be checked. Other temperatures are nearly unchecked, and the cold values can be much lower still, as Si₃N₄'s was at 100 K.", "numerical_tests": "In tests on three to fourteen oxide cells each, other k-points, a higher cutoff or HSE06 moved the value at 300 K by under 2%. Twice the atoms moved Al₂O₃'s by 2%, and SiO₂'s by −1 ± 8%. VASP's force constants, with our own sum, agreed within 3% in two cells.", "cautions": ["Some of these results are doubtful; see the notes after them."], "at_300_k_w_per_m_k": 0.703, "its_standard_error_over_the_cells": 0.01, "by_cell_at_300_k_w_per_m_k": {"1": 0.726, "2": 0.695, "3": 0.701, "4": 0.741, "5": 0.667, "6": 0.69}, "thermal_diffusivity_at_300_k_mm2_per_s": 0.304, "by_temperature_w_per_m_k": {"100 K": 0.341, "150 K": 0.477, "200 K": 0.578, "250 K": 0.651, "300 K": 0.703, "400 K": 0.769, "500 K": 0.806, "600 K": 0.828}, "notes_on_the_results": {"cautions": ["In cell 5, some interpolated modes away from Γ are imaginary, and are left out."]}}, "minimum_thermal_conductivity": {"method": "Cahill and Pohl's formula, for comparison, with the speeds of sound from Voigt's averages of VASP's r²SCAN+rVV10 elastic constants. For those a learned potential proposed how the ions follow a strain.", "known_error": "For about 75 oxides and nitrides, the value at 300 K was a median 1.0 times the measured one, and 0.7 to 1.6 for eight in ten. Such cells' Young's moduli average about a fifth under the measured ones, so the speeds are probably a tenth low.", "longitudinal_and_transverse_speeds_km_per_s": [4.18, 2.21], "at_300_k_w_per_m_k": 0.77, "at_high_temperature_w_per_m_k": 0.83}, "thermodynamics": {"method": "Our harmonic sums over the same r²SCAN+rVV10 modes of our DFT code, at constant volume.", "known_error": "They weren't checked against measurements. They leave out anharmonicity, expansion, the glass transition and the configurational entropy.", "heat_capacity_j_per_g_k": {"100 K": 0.15, "150 K": 0.216, "200 K": 0.265, "250 K": 0.301, "300 K": 0.328, "400 K": 0.362, "500 K": 0.381, "600 K": 0.393}, "vibrational_entropy_at_300_k_j_per_k_and_mole_of_atoms": 22.4, "zero_point_energy_mev_per_atom": 64.1}, "vibrations": {"method": "Our sums over the same harmonic r²SCAN+rVV10 modes and Allen–Feldman diffusivities of our DFT code, with the cells pooled. A participation ratio is 1 where all atoms share a mode's energy equally.", "known_error": "They weren't checked against measurements. In four cells of various glasses, VASP's wavenumbers agreed within about 5 cm⁻¹ (root mean square). So small a cell describes the lowest band poorly, and overstates a localised mode's participation ratio.", "columns": ["per cent of the modes", "their mean diffusivity in mm²/s", "per cent of the conductivity at 300 K", "their mean participation ratio at Γ", "per cent of the infrared intensity at Γ, by the Born charges of every cell"], "by_wavenumber_per_cm": {"0 to 100": [14.3, 0.368, 22.2, 0.18, 2.4], "100 to 200": [17.8, 0.284, 20.5, 0.34, 9.4], "200 to 300": [16.5, 0.308, 19.1, 0.4, 15.4], "300 to 400": [14.8, 0.31, 15.5, 0.37, 17.0], "400 to 500": [12.6, 0.263, 9.8, 0.31, 17.1], "500 to 600": [8.6, 0.267, 5.6, 0.24, 17.1], "600 to 700": [6.9, 0.311, 4.4, 0.24, 13.2], "700 to 800": [4.7, 0.298, 2.3, 0.19, 5.0], "800 to 900": [3.3, 0.141, 0.6, 0.11, 3.0], "900 to 1000": [0.4, 0.031, 0.0, 0.03, 0.3], "1000 to 1100": [0.1, 0.024, 0.0, 0.04, 0.1]}}, "dielectric_response": {"method": "Perturbation theory in r²SCAN+rVV10 by our DFT code, on a shifted 2×2×2 mesh, with the ions' part from the harmonic modes at Γ. One soft mode can dominate that part in a cell, so these are medians over every cell.", "known_error": "These weren't themselves checked against measurements. In 356 oxide cells both constants were a median 2% above those of a method in VASP, whose static constant erred by about 25% against measured oxides. That one was 1.6 to 1.8 times too high for five of nine films with much La or Zr, and only 0.4 to 0.6 of the four highest measured constants, those of Nb₂O₅, SrTa₂O₆, LaLuO₃ and a bismuth borate.", "electronic_dielectric_constant": 5.11, "static_dielectric_constant": 31.2, "mean_born_charges_e": {"Bi": 4.41, "La": 4.49, "O": -2.62, "Ta": 6.16, "Ti": 4.96}}, "run_times": ["r²SCAN+rVV10 relaxation, perturbation theory with a field and Allen–Feldman sums in our DFT code, 6 runs (96 to 102 atoms): 611 to 793 s each on 16 vCPUs (AMD EPYC)."]}